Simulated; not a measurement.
{"formula": "C34H28N6O2", "space_group": "P-1", "property": "effective masses", "method": {"name": "r²SCAN+rVV10 without spin–orbit coupling or phonons, as the bare bands' conductivity masses, averaged over each edge's carriers at 300 K", "program": "The DFT code and BoltzTraP2 26.3.1"}, "notes": ["A carrier's mass is the harmonic mean over directions.", "The distance to the next band is the least at one k-point, among the states within 0.1 eV of the edge.", "Coordinates of k are in the reciprocal axes of the conventional cell.", "The remaining notes are on the crystal's structure and ground state.", "In a crystal of molecules, the gap in r²SCAN+rVV10 was typically 35 to 45% narrower than by G₀W₀ in our tests."], "values": {"electron_mass_mₑ": 5.9, "electron_masses_by_direction_mₑ": {"at 8° from a": 3.0, "at 10° from [01−1]": 7.7, "at 15° from [011]": 24}, "electron_density_of_states_mass_mₑ": 5.5, "effective_density_of_conduction_states_at_300_K_per_cm3": 3.2e+20, "conduction_bottom_at": "zone-boundary point k = (0.5, 0.5, 0)", "distance_to_the_next_conduction_band_eV": 0.04, "hole_mass_mₑ": 4.0, "hole_masses_by_direction_mₑ": {"at 10° from [01−1]": 1.9, "at 9° from [011]": 6.0, "at 4° from the normal to the bc plane": 25}, "hole_density_of_states_mass_mₑ": 5.5, "effective_density_of_valence_states_at_300_K_per_cm3": 3.2e+20, "valence_top_at": "zone-boundary point k = (0.5, 0.5, 0)", "distance_to_the_next_valence_band_eV": 0.05}, "structure": {"cell": {"a": 6.297, "b": 10.371, "c": 10.682, "alpha": 72.45, "beta": 79.3, "gamma": 77.74}, "sites": [["C", "2i", -0.0003, 0.4237, 0.3762], ["C", "2i", 0.0082, 0.7845, 0.2055], ["C", "2i", 0.0778, 0.5517, 0.2923], ["C", "2i", 0.0818, 0.4334, 0.0049], ["C", "2i", 0.087, 0.1925, 0.4697], ["C", "2i", 0.1296, 0.8189, 0.4777], ["C", "2i", 0.1464, 0.0859, 0.7958], ["C", "2i", 0.198, 0.8618, 0.7927], ["C", "2i", 0.2211, 0.5774, 0.5726], ["C", "2i", 0.2168, 0.7872, 0.1348], ["C", "2i", 0.287, 0.7012, 0.5002], ["C", "2i", 0.2921, 0.4607, 0.9158], ["C", "2i", 0.2932, 0.5438, 0.2292], ["C", "2i", 0.3614, 0.6632, 0.1452], ["C", "2i", 0.3714, 0.0819, 0.7874], ["C", "2i", 0.4242, 0.8485, 0.7829], ["C", "2i", 0.4875, 0.0396, 0.2167], ["H", "2i", 0.0141, 0.3589, 0.9767], ["H", "2i", 0.1173, 0.3874, 0.107], ["H", "2i", 0.1233, 0.7765, 0.7927], ["H", "2i", 0.1716, 0.9171, 0.4188], ["H", "2i", 0.2156, 0.1031, 0.4874], ["H", "2i", 0.2623, 0.5052, 0.8127], ["H", "2i", 0.2653, 0.8828, 0.0729], ["H", "2i", 0.336, 0.4821, 0.5916], ["H", "2i", 0.3123, 0.0467, 0.2184], ["H", "2i", 0.3664, 0.5325, 0.9443], ["H", "2i", 0.3987, 0.4454, 0.247], ["H", "2i", 0.4305, 0.173, 0.7855], ["H", "2i", 0.4584, 0.7061, 0.4624], ["H", "2i", 0.4703, 0.2462, 0.2257], ["O", "2i", 0.4397, 0.3329, 0.9274], ["N", "2i", 0.0598, 0.9766, 0.8012], ["N", "2i", 0.0647, 0.3312, 0.7204], ["N", "2i", 0.1511, 0.3097, 0.3968]], "relaxed_in": "r²SCAN+rVV10", "starting_structure": "a measured one from the Crystallography Open Database"}, "ground_state": {"method": "r²SCAN+rVV10", "program": "dft", "energy_above_hull_meV_per_atom": 211, "magnetic_order": "none"}, "notes_on_the_results": {"on_the_method": {"known_error": "We have no test on crystals of molecules or on bands as narrow as its electrons' and holes', whose masses depend strongly on the functional, and whose real carriers often hop as small polarons."}}, "run_times": {"this_property": ["r²SCAN+rVV10 single point with band energies, 6 runs (70 atoms, 18 k-points): from 6 s (bands at 2 k-points) to 1.8 min (bands at 320 k-points) on 16 vCPUs, summing to 4.4 min.", "BoltzTraP2, band interpolation and Boltzmann transport (70 atoms, 10 bands, 315 irreducible k-points): 7 s on 4 vCPUs (Intel Xeon).", "Together these used 71 vCPU-minutes."]}}